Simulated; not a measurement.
{"property": "core-level binding energies and their shifts (XPS)", "surface": "α-cristobalite SiO₂(101) with 4.9 single silanols per nm²", "species": "Y(EtCp)3 (tris(ethylcyclopentadienyl)yttrium), adsorbed whole. Its Y is bonded to 1 O of the surface.", "structure_from": "r²SCAN+rVV10 in our DFT code relaxed it, after a search with a learned potential. It's the lowest structure found in which the adsorbate stays whole, and its reactions, which may lead lower, weren't searched for. In that functional it lies at -1.36 eV from the clean slab and the free adsorbate.", "series": ["Core levels after adsorption of compounds of Y on α-cristobalite SiO₂(101) with 4.9 single silanols per nm², changing the ligands", "Core levels after adsorption of Y(EtCp)3 on the metals, nitrides and oxides that meet in selective deposition, changing the surface"], "slab": "The slab was cut from the bulk crystal, with two sheets of tetrahedra. Its lowest layers are held at the bulk's places, and their cut bonds are capped with H. Its top was annealed with the learned potential PET-MAD-S 1.6, and r²SCAN+rVV10 then chose among several forms. Here its cell has 64 O, 32 Si, 43 H, Y and 21 C in all, on 1.63 nm², which makes 0.61 of the added species per nm².", "definition": "A binding energy is the energy that takes one electron out of that atom's core shell, with the other electrons relaxed and the nuclei held, as in the main line of an X-ray photoelectron spectrum (XPS). It counts from the clean face's vacuum level, with the substrate's own lines held where they are on the clean face, as spectra are aligned in practice. A measured spectrum counts from the sample's Fermi level, and so lies several eV lower, so it's the distances between the lines here, the substrate's included, that compare with one. A shift is this line less the other, so that a positive one is a higher binding energy. Its initial-state part is the change in the depth of the shell's Kohn–Sham level without a hole, and its final-state part is the rest, which is negative where the hole is better screened. Satellites, multiplets and vibrations are left out.", "method": "Plane-wave PAW DFT in VASP 6.6.1, in r²SCAN, HSE06 and PBEsol, all on that one structure, with a cutoff of 450 eV, real-space projectors, Gaussian smearing of 0.05 eV, the Γ point, and the Coulomb kernel cut off across the vacuum. The PAW files are O, Si_GW, H, Y_sv and C. Each energy is the difference of two self-consistent total energies, with and without the hole (ΔSCF). The hole is spherical and has no spin, and the rest of the core is frozen. The runs have no spin. The electron leaves the slab. Our own classical correction turns the thin slab, with a hole in every cell, into a thick solid with one hole. It treats the hole as a charge in a layered dielectric (after Komsa and Pasquarello, Phys. Rev. Lett. 110, 095505, 2013), whose permittivity is the slab's own answer to a field in r²SCAN. With a hole the bands' fillings are held, with few or no empty bands, so VASP's warnings of too few bands and of their order are expected. The energy is minimised until a step gains under 3 meV, or for at most 16 steps (twice, if those still gain over 30), in PBEsol from the ground state's orbitals, and then in each other functional from the last one's. That aims at the state which grows out of the ground state, though where the hole pulls an empty level down, electrons can drift into it. Charges are Bader's, from critic2, and count the hole's own. They're only a rough guide to a shift, since a hole makes its atom's basin swell, and the border between two atoms of one element moves easily. So a species' gain of Bader electrons overstates what the hole draws from the slab, most of all where its atom is bonded to the surface. A bond here is a distance within about 0.4 Å of the sum of two covalent radii.", "scale": "The calculation gives only differences, so each functional is made to match one measured line of each element, which no shift depends on: Y 3d5/2 at 155.8 eV from the Fermi level in yttrium (as given by the X-Ray Data Booklet), with HSE06 made to match r²SCAN on YCp3 gas instead; C 1s at 290.84 eV in CH4 gas (as given by Wang and Chong, 2025); O 1s at 539.9 eV in H2O gas (as given by Ozaki et al., 2016); Si 2p3/2 at 107.1 eV in SiH4 gas (our estimate from the 107.3 eV that Ozaki et al., 2016 give for Si 2p, which we take for the doublet's centre). ", "known_errors": "Our lab check was on OH, water and small molecules on oxides, half of them on TiO₂. r²SCAN missed 14 measured shifts between two lines of one element in one sample by 0.30 eV on average, or 11% of their mean size (HSE06 by 0.31 eV and PBEsol by 0.29 eV), and by 1.1 at most, and had the right sign in 14 of the 14 of 0.2 eV or more. It missed 4 distances between lines of unlike elements by 0.34 eV on average, or 0.16% (HSE06 by 0.26 eV and PBEsol by 0.53 eV), and by 0.5 at most. That met our own marks. It had no case like this one, with such a species on this sort of substrate, so these values' errors may be larger. A transition metal's own line in a compound is less sure: r²SCAN missed 6 measured shifts of Ti, Cr, Fe and Co between gases by 0.45 eV on average, or 18% (HSE06 by 0.30 eV). The scale of Y is set in a metallic crystal, and carries over to other materials less well. On such scales r²SCAN's binding energies of gases were off from measurements by -0.1 to +0.1 eV for Sn, -1.2 to -0.3 eV for Ti, -1.1 to -0.3 eV for Cr, +0.3 to +0.4 eV for Fe and +0.2 to +0.9 eV for Co (at most 0.3%), and no other element was tested. A distance between such a line and another element's has that error too, and shifts between like compounds should be surer. On the molecules by which we chose the PAW files, r²SCAN's shifts differed on average from those of all-electron PySCF, whose whole core relaxes, by 0.01 eV for Y (1%; 3 molecules; 0.03 eV in the final-state part alone), 0.05 eV for C (1%; 10 molecules; 0.03 eV in the final-state part alone), 0.03 eV for O (2%; 8 molecules; 0.05 eV in the final-state part alone) and 0.18 eV for Si (7%; 6 molecules; 0.11 eV in the final-state part alone). In tests on a few insulators and semiconductors, a line moved by 0.03 eV on average and 0.16 at most with the holes twice as far apart, at the same coverage (21 holes, in PBEsol); by 0.03 eV on average and 0.10 at most with a thicker slab (9 holes, in PBEsol); by 0.01 eV on average and 0.08 at most with a finer k-mesh (15 holes, in PBEsol); by 0.03 eV on average and 0.13 at most with a cutoff of 600 eV and exact projectors (9 holes, in r²SCAN). Between our thin slabs of one compound, the distance of the substrate's own lines from each other varies by up to about 0.4 eV (0.7 in SrTiO₃). No shift of a surface species from a free molecule was checked against measurements, and such a one also has the error of the face's vacuum level. The lines are for this coverage, and include the field of the species in the other cells. In three PBEsol tests outside metals, a quarter of the coverage moved a line by 0.14 to 0.37 eV, or 14 to 27% of the species' change to the vacuum level. A line also depends on its structure: bonds 0.02 Å shorter moved one molecule's Hf 4f by 0.22 eV.", "substrate": {"about": "Its own lines are of a hole on one atom near the clean slab's middle, which is only 4 Å under its outermost atoms, moved by their initial-state shifts to the mean of that element's atoms there.", "binding_energy_eV": {"Si 2p3/2": {"r²SCAN": 108.64, "HSE06": 108.69, "PBEsol": 108.4}, "O 1s": {"r²SCAN": 537.97, "HSE06": 537.95, "PBEsol": 537.94}}, "electronic_permittivity_in_the_slab's_middle_in_r²SCAN": 2.2, "change_of_the_vacuum_level_from_the_clean_face's_in_r²SCAN_eV": -0.18}, "lines": [{"line": "Y 3d5/2", "atom": "Y1", "which_is": "Y in Y(EtCp)3, bonded to 15 C, and to O of the surface", "atoms_like_it_with_itself": 1, "bond_lengths_ang": {"C": "2.66 to 2.88", "surface O": [2.49]}, "height_over_the_clean_face's_outermost_heavy_atom_ang": 2.4, "binding_energy_eV": {"r²SCAN": 162.05, "HSE06": 162.09, "PBEsol": 161.86}, "shifts": [{"from": "free Y(EtCp)3's Y bonded to 15 C", "eV": {"r²SCAN": -0.25, "HSE06": -0.23, "PBEsol": -0.32}, "initial-state_part_in_r²SCAN_eV": 0.3, "final-state_part_in_r²SCAN_eV": -0.55}], "in_r²SCAN": {"bader_charge_without_and_with_the_hole_e": [1.98, 2.03], "species'_gain_of_bader_electrons_with_the_hole": 0.09, "correction_for_the_hole's_images_already_included_eV": 2.32}}, {"line": "C 1s", "atom": "C2", "which_is": "C in Y(EtCp)3, bonded to H, 2 C and Y", "atoms_like_it_with_itself": 12, "bond_lengths_ang": {"H": [1.08], "C": [1.41, 1.42], "Y": [2.68]}, "height_over_the_clean_face's_outermost_heavy_atom_ang": 2.7, "binding_energy_eV": {"r²SCAN": 288.9, "HSE06": 288.94, "PBEsol": 288.98}, "shifts": [{"from": "free Y(EtCp)3's C bonded to H, 2 C and Y (the one at 289.41 eV in r²SCAN, 1.41, 1.42 and 2.68 Å from its heavy neighbours)", "eV": {"r²SCAN": -0.51, "HSE06": -0.52, "PBEsol": -0.53}, "initial-state_part_in_r²SCAN_eV": 0.05, "final-state_part_in_r²SCAN_eV": -0.56}], "in_r²SCAN": {"bader_charge_without_and_with_the_hole_e": [-0.16, -1.29], "species'_gain_of_bader_electrons_with_the_hole": 0.06, "range_of_the_like_atoms'_initial-state_shifts_from_this_one_eV": [-0.13, 0.09], "correction_for_the_hole's_images_already_included_eV": 2.32}}, {"line": "C 1s", "atom": "C3", "which_is": "C in Y(EtCp)3, bonded to 3 C and Y", "atoms_like_it_with_itself": 3, "bond_lengths_ang": {"C": [1.41, 1.42, 1.5], "Y": [2.88]}, "height_over_the_clean_face's_outermost_heavy_atom_ang": 2.9, "binding_energy_eV": {"r²SCAN": 289.03, "HSE06": 289.09, "PBEsol": 289.15}, "shifts": [{"from": "free Y(EtCp)3's C bonded to 3 C and Y", "eV": {"r²SCAN": -0.5, "HSE06": -0.51, "PBEsol": -0.53}, "initial-state_part_in_r²SCAN_eV": 0.1, "final-state_part_in_r²SCAN_eV": -0.6}], "in_r²SCAN": {"bader_charge_without_and_with_the_hole_e": [-0.02, -1.24], "species'_gain_of_bader_electrons_with_the_hole": 0.07, "range_of_the_like_atoms'_initial-state_shifts_from_this_one_eV": [-0.05, 0.1], "correction_for_the_hole's_images_already_included_eV": 2.32}}, {"line": "C 1s", "atom": "C4", "which_is": "C in Y(EtCp)3, bonded to 3 H and C", "atoms_like_it_with_itself": 3, "bond_lengths_ang": {"H": [1.09, 1.09, 1.09], "C": [1.53]}, "height_over_the_clean_face's_outermost_heavy_atom_ang": 6.9, "binding_energy_eV": {"r²SCAN": 289.89, "HSE06": 289.9, "PBEsol": 289.89}, "shifts": [{"from": "free Y(EtCp)3's C bonded to 3 H and C (the mean of 3 such atoms, at 290.30 eV in r²SCAN, which lie from 290.09 to 290.41)", "eV": {"r²SCAN": -0.41, "HSE06": -0.41, "PBEsol": -0.4}, "initial-state_part_in_r²SCAN_eV": -0.09, "final-state_part_in_r²SCAN_eV": -0.32}], "in_r²SCAN": {"bader_charge_without_and_with_the_hole_e": [-0.04, -1.08], "species'_gain_of_bader_electrons_with_the_hole": 0.06, "range_of_the_like_atoms'_initial-state_shifts_from_this_one_eV": [-0.07, 0.14], "correction_for_the_hole's_images_already_included_eV": 2.62}}, {"line": "C 1s", "atom": "C5", "which_is": "C in Y(EtCp)3, bonded to 2 H and 2 C", "atoms_like_it_with_itself": 3, "bond_lengths_ang": {"H": [1.09, 1.1], "C": [1.5, 1.53]}, "height_over_the_clean_face's_outermost_heavy_atom_ang": 5.9, "binding_energy_eV": {"r²SCAN": 290.03, "HSE06": 290.06, "PBEsol": 290.04}, "shifts": [{"from": "free Y(EtCp)3's C bonded to 2 H and 2 C", "eV": {"r²SCAN": -0.46, "HSE06": -0.46, "PBEsol": -0.48}, "initial-state_part_in_r²SCAN_eV": 0.05, "final-state_part_in_r²SCAN_eV": -0.51}], "in_r²SCAN": {"bader_charge_without_and_with_the_hole_e": [0.09, -1.07], "species'_gain_of_bader_electrons_with_the_hole": 0.06, "range_of_the_like_atoms'_initial-state_shifts_from_this_one_eV": [-0.07, 0.07], "correction_for_the_hole's_images_already_included_eV": 2.53}}, {"line": "O 1s", "atom": "O6", "which_is": "surface O bonded to H and Si, and to Y of the species", "atoms_like_it_with_itself": 1, "bond_lengths_ang": {"H": [0.97], "Si": [1.65], "species Y": [2.49]}, "hydrogen_bonds": ["donated to O, 2.24 Å from the H"], "height_over_the_clean_face's_outermost_heavy_atom_ang": 0.1, "binding_energy_eV": {"r²SCAN": 538.61, "HSE06": 538.59, "PBEsol": 538.52}, "shifts": [{"from": "the substrate's own line", "eV": {"r²SCAN": 0.64, "HSE06": 0.64, "PBEsol": 0.58}, "initial-state_part_in_r²SCAN_eV": 0.68, "final-state_part_in_r²SCAN_eV": -0.04}], "in_r²SCAN": {"bader_charge_without_and_with_the_hole_e": [-1.5, -0.92], "correction_for_the_hole's_images_already_included_eV": 2.21}}], "agreement_of_the_functionals": {"shifts_whose_sign_they_agree_on": 6, "shifts_whose_sign_they_disagree_on": 0, "their_mean_span": "0.04 eV, or 8% of the shifts' mean size"}, "clean_face's_top_atoms'_binding_energies_in_r²SCAN_eV": ["O bonded to H and Si, 0.3 Å deep: 538.52", "O bonded to 2 Si, 1.3 Å deep: 538.13", "O bonded to 2 Si, 1.9 Å deep: 538.04", "O bonded to 2 Si, 2.9 Å deep: 537.98"], "structure": {"about": "In Å, with z along the outward normal. The atoms with lines are numbered, and the rest of the species and the slab's nearest atoms follow.", "cell_ang": [[12.857, 0.0, 0.0], [-2.052, 12.692, 0.0], [0.0, 0.0, 27.0]], "atoms": ["Y1 0.00 0.00 0.00", "C2 -0.94 2.50 0.29", "C3 -2.66 0.99 0.52", "C4 -0.11 -2.29 4.56", "C5 0.08 -1.18 3.52", "O6 -0.60 -0.71 -2.31", "C -1.73 1.79 1.23", "C -3.84 0.26 1.08", "C -5.13 1.07 0.91", "C -2.37 1.14 -0.85", "C -1.32 2.09 -1.00", "H -1.71 1.92 2.30", "H -3.69 0.07 2.14", "H -3.96 -0.71 0.59", "H -5.98 0.55 1.36", "H -5.05 2.05 1.38", "H -5.36 1.23 -0.15", "H -2.85 0.59 -1.65", "H -0.91 2.46 -1.93", "H -0.19 3.24 0.53", "C 0.81 -2.28 1.28", "C -0.14 -1.68 2.13", "C -1.40 -1.77 1.47", "C -1.21 -2.36 0.21", "C 0.18 -2.68 0.08", "H 1.86 -2.38 1.50", "H 1.09 -0.77 3.61", "H -0.61 -0.36 3.74", "H 0.06 -1.92 5.58", "H -1.12 -2.69 4.52", "H 0.59 -3.11 4.38", "H -2.33 -1.45 1.89", "H -1.99 -2.55 -0.52", "H 0.68 -3.12 -0.77", "C 2.60 0.31 0.82", "C 2.24 1.63 0.44", "C 2.29 2.84 1.32", "C 1.74 2.62 2.73", "C 2.03 1.61 -0.96", "C 2.29 0.29 -1.43", "C 2.66 -0.50 -0.34", "H 2.85 -0.01 1.82", "H 3.33 3.16 1.41", "H 1.77 3.67 0.83", "H 2.30 1.85 3.25", "H 0.69 2.30 2.69", "H 1.80 3.53 3.32", "H 1.69 2.46 -1.55", "H 2.21 -0.05 -2.45", "H 2.92 -1.54 -0.38", "H -0.71 -1.68 -2.35", "Si -0.65 0.04 -3.78", "H -3.87 2.43 -1.67", "H 4.00 1.96 -2.01", "H -0.89 -4.32 -1.94", "H -5.00 -0.18 -2.45", "O 0.54 1.12 -3.75", "O -4.51 -0.98 -2.65", "O -2.04 0.81 -4.07", "O -0.77 -3.87 -2.79", "O -4.65 2.63 -2.22", "O -0.50 -1.10 -4.91", "O 3.04 1.19 -4.60", "O 2.82 -3.81 -2.26", "O 1.68 -2.29 -4.11", "O 1.74 3.42 -4.28", "Si 1.59 1.87 -4.72", "H 2.79 -4.77 -2.21", "O 4.58 2.34 -2.71", "O 4.26 -2.12 -3.69", "H 2.05 5.50 -2.38", "O -0.64 4.48 -4.43", "O 1.13 5.48 -2.71", "Si 4.55 1.59 -4.15"]}, "run_times": ["the ground state of a slab in VASP, in PBEsol and then r²SCAN and then HSE06, with its answer to a field (161 atoms): 1,733 s on 16 vCPUs (Intel Xeon).", "a core hole of a slab in VASP, in PBEsol and then r²SCAN and then HSE06, 6 runs (161 atoms): 1,053 to 1,228 s each on 16 vCPUs (AMD EPYC, Intel Xeon)."]}